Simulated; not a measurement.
{"subject": "a clean grain boundary", "material": "W (bcc)", "boundary": "Σ61 (11 1 0)[001] symmetric tilt boundary", "method": "Plane-wave PAW DFT in our DFT code, at 0 K, without vibrations or spin–orbit coupling. The cell is a periodic bicrystal of 98 atoms, with two equivalent boundaries about 14 Å apart. r²SCAN relaxed its atoms (to 0.01 eV/Å, from a shaken start in place of the program's test for saddles) and its third vector, with the other two held at r²SCAN's bulk lattice. The boundary's energy is the bicrystal's excess over the perfect crystal, on the same k-points in the plane. The work of separation is the energy to part one boundary into two faces in the same repeat, so it has no plastic work and no larger reconstruction. The faces are as the cut leaves them, and may keep part of the boundary. r²SCAN relaxed the faces on a coarser mesh, and their energy is on the bicrystal's. The values in PBEsol and RPBE are single points on r²SCAN's structures, scaled evenly to each method's own bulk volume. The bicrystal's mesh has 64 k-points, a Gaussian smearing of 0.15 eV is extrapolated to none, and the smooth cutoff's middle is 450 eV in r²SCAN, 450 eV in PBEsol and 450 eV in RPBE. The search for lower electronic states was on for these energies.", "search": "Potentials only proposed the structures. 4,349 trials, many with annealing, varied the grains' slide and the boundary's number of atoms, in repeats of up to 2 coincidence cells. Most ran on the learned potential NEP89, and the learned potential PET-MAD ranked the best. The first two searches, which were independent, ended on the same energy. r²SCAN relaxed 2 candidates, and this is the lowest that ended soundly, or the simplest within 0.003 J/m² plus 0.7% of it. The cut is the weakest that the potential found among 82 flat and wavy ones, with the two weakest compared in r²SCAN.", "lab_check": "This sort missed its lab check, of clean boundaries in metals. The median of three of our higher-energy boundaries stood for a polycrystal. The energies were measured hot, and ours are at 0 K. Works of separation are unchecked.", "our_tests": "These are of samples from all our crystals. Of 62 boundaries searched again, about three times as long and from other seeds, 4 fell by 3 to 5% in energy and no other by over 1%. In 30, grains 1.7 times as thick changed the energy by 1.3% on average (at most 6.5%), and the excess volume by 0.03 Å (10% of its mean). Relaxing 13 again, with no symmetry and the program's own tolerances and test for saddles, left 12 within 0.5%, while one grain of the other transformed. On six, VASP's r²SCAN was within 3% of our DFT code's in the work of separation, and in the energy within 4%, or 0.003 J/m² for a twin of 0.02.", "geometry": {"relation": "The upper grain is the lower one turned by 180° about the boundary's normal.", "disorientation_deg": 10.4, "lower_grain's_directions": {"x": "[001]", "y": "[1 -11 0]"}, "r²SCAN_lattice_constants_A": [3.169, 3.169, 3.169], "in_series": ["symmetric tilt about [001], at 10.4° (the tilt angle, which is 0° on (100))"]}, "boundary_energy_J_m2": {"r²SCAN": 1.795, "PBEsol": 1.729, "RPBE": 1.614}, "work_of_separation_J_m2": {"r²SCAN": 6.82, "PBEsol": 6.92, "RPBE": 5.92}, "agreement": "The methods agree on the sign of the boundary's energy, and span 10% of r²SCAN's value. The methods agree on the sign of the work of separation, and span 15% of r²SCAN's value.", "r²SCAN_plain_faces": {"about": "r²SCAN relaxed the perfect crystal's slab, 14 Å thick or more and in its smallest repeat, at the flat cut on this plane that the potential found weakest. Where the grains' planes differ, it's the mean of their two slabs. The work to those faces is the work of that cleaving less the boundary's energy.", "work_of_cleaving_the_perfect_crystal_J_m2": 8.7, "work_of_separation_to_those_faces_J_m2": 6.91}, "r²SCAN_form": {"about": "A bond joins atoms within 3.83 Å. An atom is disturbed if its nearest shells, of twelve or more atoms, lie, as a root mean square, over a tenth of the shortest bond from their places in either grain. A hole's radius is the distance from its middle to the nearest nucleus. Counts are for one boundary.", "excess_volume_A3_per_A2": 0.16, "repeat_in_coincidence_cells": 1, "repeat's_area_A2": 55.5, "the_boundary's_plane_is": "a mirror", "disturbed_atoms_per_nm2": 10.8, "net_bonds_missing_per_nm2": 5.4, "bonds_cut_in_separation_per_nm2": 59.5, "shortest_distances_A": {"bicrystal": {"W–W": 2.59}, "bulk": {"W–W": 2.74}}, "roomiest_hole's_radius_A": {"bicrystal": 2.37, "bulk": 1.77}}, "r²SCAN_sites": {"about": "The 12 most disturbed of the boundary's unlike sites, and then the bulk's.", "columns": ["element", "height_over_the_boundary_A", "in_each_repeat", "bonds", "shortest_bond_A", "mean_bond_A", "voronoi_volume_A3", "bader_charge_e"], "rows": [["W", 1.3, 2, 12, 2.59, 2.87, 16.3, -0.03], ["W", 0.0, 1, 15, 2.91, 3.16, 20.1, 0.13], ["W", 2.35, 2, 13, 2.59, 2.94, 16.8, -0.07], ["W", 0.0, 1, 13, 2.66, 2.83, 14.9, -0.03], ["W", 0.0, 1, 14, 2.76, 2.98, 16.7, 0.0], ["W", 1.67, 2, 14, 2.76, 3.0, 17.3, 0.01], ["W", 0.0, 1, 14, 2.71, 2.91, 15.6, 0.0], ["W", 0.0, 1, 14, 2.74, 2.94, 16.1, 0.0], ["W", 3.65, 2, 14, 2.63, 2.97, 16.2, -0.01], ["W", 1.58, 2, 14, 2.7, 2.92, 15.8, 0.0], ["W", 1.6, 2, 14, 2.72, 2.95, 16.3, 0.0], ["W", 4.26, 2, 14, 2.65, 2.92, 15.8, 0.02], ["W", "bulk", null, 14, 2.74, 2.93, 15.9, 0.0]]}, "r²SCAN_other_forms": [{"repeat_in_coincidence_cells": 2, "boundary_energy_J_m2": 1.965, "excess_volume_A3_per_A2": 0.18}], "r²SCAN_structure": {"about": "The relaxed bicrystal, in Cartesian Å. One boundary lies at z = 14.22, and the other at about 0.", "cell": [[3.169, 0.0, 0.0], [-1.584, 17.501, 0.0], [0.0, 0.0, 28.434]], "atoms": ["W 1.58 13.70 0.00", "W 1.58 10.60 0.00", "W 1.58 7.44 0.00", "W 1.58 4.20 0.00", "W 1.58 0.90 0.00", "W 0.00 15.44 1.30", "W 0.00 12.22 1.54", "W 0.00 9.07 1.58", "W 0.00 5.88 1.60", "W 0.00 2.67 1.67", "W 1.58 17.19 2.35", "W 1.58 13.94 2.97", "W 1.58 10.75 3.13", "W 1.58 7.57 3.17", "W 1.58 4.40 3.24", "W 1.58 1.35 3.65", "W 0.00 15.69 4.26", "W 0.00 12.49 4.60", "W 0.00 9.31 4.73", "W 0.00 6.13 4.80", "W 0.00 3.02 5.04", "W 1.58 17.39 5.52", "W 1.58 14.22 6.02", "W 1.58 11.05 6.25", "W 1.58 7.87 6.34", "W 1.58 4.72 6.49", "W 1.58 1.58 6.85", "W 0.00 15.92 7.37", "W 0.00 12.79 7.73", "W 0.00 9.63 7.88", "W 0.00 6.45 7.97", "W 0.00 3.28 8.20", "W 0.00 0.11 8.70", "W 1.58 14.49 9.18", "W 1.58 11.37 9.42", "W 1.58 8.20 9.49", "W 1.58 5.01 9.61", "W 1.58 1.82 9.96", "W 0.00 16.16 10.57", "W 0.00 13.10 10.97", "W 0.00 9.93 11.05", "W 0.00 6.75 11.09", "W 0.00 3.56 11.25", "W 0.00 0.31 11.87", "W 1.58 14.83 12.55", "W 1.58 11.62 12.62", "W 1.58 8.43 12.64", "W 1.58 5.28 12.67", "W 1.58 2.06 12.92", "W 0.00 3.80 14.22", "W 0.00 6.90 14.22", "W 0.00 10.07 14.22", "W 0.00 13.30 14.22", "W 0.00 16.60 14.22", "W 1.58 2.06 15.52", "W 1.58 5.28 15.76", "W 1.58 8.43 15.79", "W 1.58 11.62 15.81", "W 1.58 14.83 15.89", "W 0.00 0.31 16.57", "W 0.00 3.56 17.19", "W 0.00 6.75 17.35", "W 0.00 9.93 17.39", "W 0.00 13.10 17.46", "W 0.00 16.16 17.87", "W 1.58 1.82 18.47", "W 1.58 5.01 18.82", "W 1.58 8.20 18.94", "W 1.58 11.37 19.02", "W 1.58 14.49 19.25", "W 0.00 0.11 19.73", "W 0.00 3.28 20.23", "W 0.00 6.45 20.46", "W 0.00 9.63 20.56", "W 0.00 12.79 20.70", "W 0.00 15.92 21.07", "W 1.58 1.58 21.58", "W 1.58 4.72 21.95", "W 1.58 7.87 22.09", "W 1.58 11.05 22.19", "W 1.58 14.22 22.42", "W 1.58 17.39 22.92", "W 0.00 3.02 23.40", "W 0.00 6.13 23.64", "W 0.00 9.31 23.71", "W 0.00 12.49 23.83", "W 0.00 15.69 24.18", "W 1.58 1.35 24.79", "W 1.58 4.40 25.19", "W 1.58 7.57 25.26", "W 1.58 10.75 25.31", "W 1.58 13.94 25.46", "W 1.58 17.19 26.08", "W 0.00 2.67 26.76", "W 0.00 5.88 26.84", "W 0.00 9.07 26.86", "W 0.00 12.22 26.89", "W 0.00 15.44 27.13"]}, "run_times": ["search for the boundary's low forms, on the learned potential NEP89 (in LAMMPS) and the learned potential PET-MAD, 2 runs: 1,044 to 1,067 s each on 16 vCPUs (AMD EPYC).", "r²SCAN relaxation of the bulk, in our DFT code (1 atoms): 18 s on 16 vCPUs (AMD EPYC).", "r²SCAN relaxation of one form of the boundary, with single points of it and of the perfect crystal, in our DFT code (98 atoms): 326 s on 16 vCPUs (AMD EPYC).", "r²SCAN relaxation of one form of the boundary, with single points of it and of the perfect crystal, in our DFT code (198 atoms): 748 s on 32 vCPUs (AMD EPYC).", "r²SCAN single points of the bicrystal and the perfect crystal, in our DFT code (98 atoms): 4,295 s on 16 vCPUs (Intel Xeon 6975P-C).", "search for the weakest cut, on the learned potential PET-MAD (98 atoms): 74 s on 16 vCPUs (Intel Xeon).", "r²SCAN relaxation and single point of the cleaved cell, in our DFT code, 2 runs (98 atoms): 2,096 to 2,153 s each on 32 vCPUs (AMD EPYC 9755).", "PBEsol relaxation of the bulk, in our DFT code (1 atoms): 13 s on 16 vCPUs (AMD EPYC).", "PBEsol single points of the bicrystal and the perfect crystal, in our DFT code (50 atoms): 3,371 s on 16 vCPUs (Intel Xeon).", "PBEsol single point of the cleaved cell, in our DFT code (98 atoms): 1,382 s on 32 vCPUs (AMD EPYC 9755).", "RPBE relaxation of the bulk, in our DFT code (1 atoms): 14 s on 16 vCPUs (AMD EPYC).", "RPBE single points of the bicrystal and the perfect crystal, in our DFT code (98 atoms): 790 s on 16 vCPUs (AMD EPYC).", "RPBE single point of the cleaved cell, in our DFT code (98 atoms): 1,061 s on 32 vCPUs (AMD EPYC 9755).", "r²SCAN single points of the bicrystal and the perfect crystal, in our DFT code, in which at least one calculation stopped for want of memory: 3,292 s on 32 vCPUs (AMD EPYC 9755).", "r²SCAN single points of the bicrystal and the perfect crystal, in our DFT code (198 atoms): 139 s on one H100.", "search for the perfect crystal's weakest flat cut, on the learned potential PET-MAD (49 atoms): 24 s on 8 vCPUs (AMD EPYC).", "r²SCAN relaxation and single point of the cleaved cell, in our DFT code (49 atoms): 3,313 s on 16 vCPUs (Intel Xeon)."]}